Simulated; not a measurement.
{"material": "amorphous SiO₂/largely crystalline HfO₂ with an oxide layer of 50% B and 50% Ra", "family": "dipole layers between amorphous silica and largely crystalline hafnia", "design": {"dopant": "Ra", "codopant": "B", "share": 50}, "added_cations_1e14_per_cm2": {"B": 3.63, "Ra": 3.63}, "method": "Learned potentials made this structure. NEP89 quenched the two films, and PET-MAD relaxed them, and then, with every mass set to 25 u, melted the middle of the stack at 5000 K, held it at 3200 K for 4.5 ps, cooled it to 1400 K in 9 ps and then to 100 K, and relaxed it. r²SCAN at 500 eV (PAW, Γ point, dipole correction) then relaxed it for up to 12 steps, towards 0.12 eV/Å. Atoms tagged 0 stayed where the potentials put them, and those tagged 2 moved as one body. The undoped stacks' and crystalline oxides' values were calculated beforehand in the DFT code, with the same PAW files. A threshold shift is the vacuum step of a blank, which is the same stack with a layer of HfO₂, less this stack's.", "check_against_measurements": "This method missed its check: for six elements, differences between mean shifts were 0.32 V off, where 0.25 was allowed and predicting no change gives 0.44. That supports a large change's direction, and not its size. The other quantities are unchecked. No measured shift was compared for B. No measured shift was compared for Ra.", "limits": "There is no silicon channel, gate metal or fixed charge, and the layer was put at the interface by hand. The potentials have no explicit long-range electrostatics. PET-MAD's energies favour large dipoles more than r²SCAN's do, so it probably exaggerates differences between layers. The slab's free faces can set its gap. The melt's height is fixed by an assumed volume for each oxide, which the added thickness mostly repeats.", "note": "This is one small glass. Its step scatters from glass to glass by 0.6 to 1.2 V, depending on the layer, so only the mean of many is a prediction. A state's shares are as the DFT code divides it among the atoms, and another division would give other shares.", "zero_of_the_shifts": "The blank only adds HfO₂ to HfO₂, which should shift nothing, yet its vacuum step lies 0.26 ± 0.05 V from that of the stack with no layer, for an unknown cause. So the zero of these shifts is unsure by about that much, and those from the blank were mostly more negative than the measured ones.", "threshold_shift_of_all_cells_V": {"mean": -0.933, "standard_error": 0.08, "cells": 128, "mean_from_the_stack_with_no_layer": -0.669}, "r2SCAN": {"vacuum_step_hafnia_less_silica_eV": -0.675, "slab_gap_eV": 3.819, "highest_filled_state_shares": {"Si": 0.0, "O": 0.93, "Hf": 0.01, "Ra": 0.03, "B": 0.04}, "lowest_empty_state_shares": {"Si": 0.0, "O": 0.4, "Hf": 0.59, "Ra": 0.0, "B": 0.0}, "threshold_shift_V": -0.798, "largest_force_left_eV_per_angstrom": 0.642, "dopants": {"B": {"effective_coordination_number": 2.78, "oxygen_bond_angstrom": 1.371, "share_of_its_oxygens_on_Si": 0.25, "share_of_its_oxygens_on_Hf": 0.5}, "Ra": {"effective_coordination_number": 5.69, "oxygen_bond_angstrom": 2.813, "share_of_its_oxygens_on_Si": 0.4, "share_of_its_oxygens_on_Hf": 0.55}}, "Si_O_Si_bridges": 44, "oxygens_on_one_Si": 8, "O_O_bonds": 0}, "structure_from_the_learned_potentials": {"cell_angstrom": [10.5, 10.5, 29.0], "elements": "Si Si O O O O O Si O O Si O O O Si O O O Si O O Si Si O O O O Si O O O O Si O Si O Si O Si O O O O O Si O Si Si Si O O Si Si O O O O O O Si O O O O O Si O Si Si O Si O O O O Hf O Hf Hf Hf O O O O O O Hf Hf Hf O O O Hf Hf Hf O O O O O Hf O O O O Hf Hf O O Hf O Hf O O O Hf Hf O O O Hf Hf O O Hf O Hf Hf O Hf O Hf O O O O O O O O O O O O Ra B O O O O Ra B B O O Ra O B O O Ra O", "tags": "000111010100000011001001000110110001111011011111100000000101101100010110222122122112112112122112112122221111222212121212121111222122111111112222111111111111111111", "positions_angstrom": [[7.484, 8.54, 6.109], [7.099, 0.85, 6.097], [1.597, 6.34, 5.766], [6.404, 2.34, 11.556], [4.793, 4.287, 11.832], [8.372, 0.543, 11.388], [4.735, 9.194, 8.775], [0.554, 9.113, 12.862], [6.748, 2.186, 5.231], [0.255, 10.062, 11.582], [2.865, 2.581, 6.234], [6.34, 3.605, 7.342], [8.898, 7.745, 6.156], [1.711, 3.65, 5.797], [1.023, 4.974, 6.408], [5.766, 0.5, 6.997], [2.133, 4.232, 12.111], [10.187, 4.267, 15.521], [5.43, 6.338, 5.872], [4.28, 2.982, 5.594], [8.071, 2.673, 9.873], [6.027, 9.98, 8.248], [9.657, 0.68, 7.928], [10.42, 2.841, 11.28], [5.428, 6.012, 7.488], [2.886, 7.628, 7.723], [1.308, 4.886, 8.01], [3.364, 4.92, 11.327], [3.446, 6.52, 11.518], [9.919, 5.189, 6.216], [6.616, 0.366, 9.506], [8.035, 5.654, 16.349], [6.574, 5.019, 8.124], [10.076, 2.051, 8.722], [5.82, 3.424, 5.801], [3.237, 4.521, 9.753], [7.307, 1.404, 10.55], [1.595, 1.921, 13.164], [2.164, 7.396, 11.049], [6.456, 7.503, 5.443], [2.291, 2.189, 10.45], [9.794, 4.66, 9.553], [7.07, 8.876, 7.657], [1.403, 7.837, 12.388], [5.678, 3.535, 10.67], [6.359, 4.704, 9.723], [8.838, 4.23, 16.36], [1.48, 2.718, 11.814], [9.337, 9.888, 10.762], [3.097, 2.569, 7.833], [2.08, 8.963, 5.637], [1.762, 10.338, 6.468], [2.645, 7.499, 6.119], [8.332, 1.097, 7.117], [2.472, 10.2, 7.911], [7.482, 9.965, 5.297], [10.321, 6.966, 8.167], [2.568, 8.65, 10.126], [4.007, 6.961, 5.429], [0.416, 5.729, 9.062], [9.612, 8.588, 13.454], [2.395, 1.121, 5.713], [9.496, 10.074, 9.151], [4.814, 2.564, 9.697], [0.201, 0.15, 6.797], [9.241, 6.435, 7.046], [7.943, 5.784, 7.737], [9.641, 3.078, 9.877], [3.154, 8.936, 8.645], [1.169, 6.381, 10.299], [3.269, 2.92, 9.376], [5.884, 4.93, 5.145], [5.573, 4.224, 21.839], [5.576, 7.725, 21.832], [8.101, 0.731, 22.033], [0.058, 7.714, 19.717], [8.098, 7.729, 22.03], [4.317, 0.724, 23.416], [5.235, 0.735, 19.716], [9.566, 4.227, 23.428], [2.847, 7.721, 22.023], [9.406, 5.953, 19.881], [6.62, 7.65, 18.196], [0.326, 0.737, 21.835], [1.302, 4.205, 18.077], [1.468, 5.919, 20.127], [4.318, 4.222, 23.422], [7.911, 2.473, 18.48], [2.64, 9.509, 18.351], [5.607, 2.476, 23.796], [7.987, 2.845, 16.322], [0.322, 4.224, 21.845], [9.567, 7.728, 23.417], [7.86, 6.006, 18.486], [0.052, 4.236, 19.749], [3.167, 2.47, 23.851], [1.446, 9.462, 20.092], [6.696, 2.4, 20.143], [0.358, 9.479, 23.779], [6.404, 1.014, 17.948], [1.735, 9.475, 22.312], [0.324, 7.723, 21.834], [2.851, 0.727, 22.026], [3.168, 9.472, 23.837], [6.637, 4.241, 18.286], [10.469, 0.709, 19.734], [5.268, 4.232, 19.761], [3.802, 0.759, 18.168], [8.417, 5.982, 23.85], [9.57, 0.728, 23.42], [5.577, 0.734, 21.837], [1.731, 2.474, 22.325], [3.852, 4.197, 18.241], [5.606, 9.475, 23.784], [3.868, 7.743, 18.088], [6.983, 5.977, 22.321], [2.699, 2.412, 18.575], [8.098, 4.228, 22.042], [2.348, 5.464, 16.398], [3.168, 5.977, 23.848], [5.26, 7.755, 19.71], [6.985, 9.479, 22.32], [9.412, 2.535, 19.916], [9.155, 7.718, 18.058], [7.984, 9.359, 18.45], [4.16, 2.454, 20.03], [4.315, 7.722, 23.411], [1.73, 5.972, 22.324], [8.419, 9.478, 23.848], [2.76, 6.067, 18.478], [0.357, 5.979, 23.796], [6.983, 2.478, 22.327], [4.157, 9.484, 19.886], [1.28, 9.669, 14.204], [6.701, 9.552, 20.047], [1.273, 0.834, 18.231], [6.69, 5.987, 20.19], [8.687, 8.477, 11.248], [9.438, 9.418, 19.947], [1.442, 2.569, 20.18], [8.419, 2.477, 23.855], [5.606, 5.976, 23.788], [0.359, 2.474, 23.798], [2.847, 4.223, 22.039], [0.114, 6.98, 15.658], [2.407, 9.201, 15.043], [9.192, 4.214, 18.041], [7.42, 7.719, 13.192], [1.344, 7.651, 18.164], [2.257, 9.63, 16.333], [4.962, 3.186, 15.372], [6.405, 0.386, 16.623], [8.479, 8.215, 12.625], [4.184, 6.018, 19.954], [8.981, 0.701, 18.233], [5.749, 8.054, 15.065], [2.382, 2.984, 16.395], [1.936, 4.23, 16.778], [5.606, 0.768, 15.648], [3.282, 8.351, 14.568], [0.358, 1.534, 15.311], [7.269, 9.81, 16.558]]}, "structure_after_r2SCAN": {"cell_angstrom": [10.5, 10.5, 29.0], "elements": "Si Si O O O O O Si O O Si O O O Si O O O Si O O Si Si O O O O Si O O O O Si O Si O Si O Si O O O O O Si O Si Si Si O O Si Si O O O O O O Si O O O O O Si O Si Si O Si O O O O Hf O Hf Hf Hf O O O O O O Hf Hf Hf O O O Hf Hf Hf O O O O O Hf O O O O Hf Hf O O Hf O Hf O O O Hf Hf O O O Hf Hf O O Hf O Hf Hf O Hf O Hf O O O O O O O O O O O O Ra B O O O O Ra B B O O Ra O B O O Ra O", "tags": "000111010100000011001001000110110001111011011111100000000101101100010110222122122112112112122112112122221111222212121212121111222122111111112222111111111111111111", "positions_angstrom": [[7.484, 8.54, 6.109], [7.099, 0.85, 6.097], [1.597, 6.34, 5.766], [6.38, 2.309, 11.556], [4.818, 4.292, 11.791], [8.365, 0.457, 11.368], [4.735, 9.194, 8.775], [0.436, 9.042, 12.693], [6.748, 2.186, 5.231], [0.227, 9.965, 11.385], [2.865, 2.581, 6.234], [6.34, 3.605, 7.342], [8.898, 7.745, 6.156], [1.711, 3.65, 5.797], [1.023, 4.974, 6.408], [5.766, 0.5, 6.997], [2.184, 4.222, 12.066], [10.078, 4.283, 15.009], [5.43, 6.338, 5.872], [4.28, 2.982, 5.594], [8.086, 2.645, 9.933], [6.027, 9.98, 8.248], [9.657, 0.68, 7.928], [10.467, 2.808, 11.278], [5.428, 6.012, 7.488], [2.886, 7.628, 7.723], [1.308, 4.886, 8.01], [3.387, 4.947, 11.275], [3.463, 6.536, 11.468], [9.919, 5.189, 6.216], [6.608, 0.362, 9.504], [8.0, 5.715, 15.931], [6.574, 5.019, 8.124], [10.076, 2.051, 8.722], [5.82, 3.424, 5.801], [3.293, 4.538, 9.706], [7.309, 1.362, 10.574], [1.774, 1.873, 13.068], [2.159, 7.401, 11.038], [6.456, 7.503, 5.443], [2.318, 2.204, 10.388], [9.806, 4.644, 9.57], [7.07, 8.876, 7.657], [1.326, 7.738, 12.359], [5.72, 3.533, 10.642], [6.398, 4.703, 9.718], [8.763, 4.268, 15.894], [1.537, 2.704, 11.764], [9.277, 9.802, 10.643], [3.097, 2.569, 7.833], [2.08, 8.963, 5.637], [1.762, 10.338, 6.468], [2.645, 7.499, 6.119], [8.332, 1.097, 7.117], [2.472, 10.2, 7.911], [7.482, 9.965, 5.297], [10.321, 6.966, 8.167], [2.559, 8.656, 10.118], [4.007, 6.961, 5.429], [0.414, 5.723, 9.063], [9.476, 8.507, 13.192], [2.395, 1.121, 5.713], [9.425, 10.045, 9.054], [4.851, 2.57, 9.668], [0.201, 0.15, 6.797], [9.241, 6.435, 7.046], [7.943, 5.784, 7.737], [9.654, 3.062, 9.896], [3.154, 8.936, 8.645], [1.203, 6.35, 10.277], [3.313, 2.938, 9.35], [5.884, 4.93, 5.145], [5.559, 4.292, 21.37], [5.561, 7.792, 21.363], [8.086, 0.798, 21.564], [0.062, 7.787, 19.246], [8.083, 7.796, 21.561], [4.302, 0.792, 22.947], [5.266, 0.78, 19.234], [9.552, 4.294, 22.959], [2.832, 7.789, 21.554], [9.404, 6.008, 19.425], [6.637, 7.751, 17.721], [0.312, 0.805, 21.365], [1.29, 4.289, 17.618], [1.463, 5.996, 19.662], [4.304, 4.29, 22.952], [7.911, 2.518, 18.004], [2.678, 9.578, 17.898], [5.592, 2.544, 23.327], [7.96, 2.85, 15.896], [0.308, 4.292, 21.376], [9.552, 7.795, 22.948], [7.861, 6.075, 18.033], [0.037, 4.294, 19.272], [3.153, 2.538, 23.381], [1.452, 9.535, 19.638], [6.693, 2.399, 19.657], [0.344, 9.547, 23.31], [6.539, 0.817, 17.487], [1.72, 9.543, 21.842], [0.31, 7.791, 21.365], [2.836, 0.795, 21.556], [3.153, 9.54, 23.368], [6.681, 4.303, 17.919], [10.496, 0.792, 19.273], [5.251, 4.303, 19.297], [3.847, 0.85, 17.702], [8.402, 6.05, 23.38], [9.556, 0.796, 22.95], [5.563, 0.802, 21.368], [1.716, 2.542, 21.855], [3.815, 4.28, 17.836], [5.592, 9.543, 23.314], [3.897, 7.801, 17.606], [6.968, 6.044, 21.852], [2.725, 2.481, 18.121], [8.084, 4.295, 21.573], [2.35, 5.519, 15.943], [3.154, 6.045, 23.378], [5.28, 7.822, 19.242], [6.971, 9.547, 21.851], [9.403, 2.606, 19.456], [9.172, 7.784, 17.641], [8.01, 9.463, 18.016], [4.173, 2.507, 19.581], [4.301, 7.789, 22.942], [1.716, 6.039, 21.855], [8.405, 9.546, 23.379], [2.763, 6.143, 18.019], [0.342, 6.047, 23.326], [6.968, 2.546, 21.857], [4.164, 9.547, 19.421], [1.108, 9.694, 13.999], [6.708, 9.596, 19.633], [1.313, 0.902, 17.781], [6.677, 6.105, 19.731], [8.618, 8.375, 10.977], [9.448, 9.503, 19.502], [1.444, 2.632, 19.71], [8.404, 2.545, 23.386], [5.592, 6.044, 23.319], [0.344, 2.542, 23.329], [2.832, 4.291, 21.57], [0.052, 6.974, 15.284], [2.434, 9.423, 14.601], [9.191, 4.255, 17.566], [7.323, 7.513, 12.844], [1.368, 7.736, 17.71], [2.356, 9.77, 15.924], [4.334, 2.371, 14.217], [6.565, 0.228, 16.128], [8.375, 8.058, 12.347], [4.176, 6.101, 19.503], [9.084, 0.783, 17.753], [5.738, 7.978, 14.781], [2.325, 3.026, 15.968], [1.951, 4.29, 16.338], [5.631, 0.387, 15.201], [3.398, 8.83, 13.947], [0.087, 1.49, 15.16], [7.586, 9.804, 16.021]]}, "run_times": ["melt and quench of 2 cells with the learned potential PET-MAD, 64 runs (162 atoms): 3,363 to 5,382 s each on 4 vCPUs (AMD EPYC).", "r²SCAN relaxation, 128 runs (162 atoms): 277 to 1,927 s each on 16 vCPUs (AMD EPYC, Intel Xeon).", "HSE06 single point, 4 runs (162 atoms): 402 to 919 s each on 16 vCPUs (AMD EPYC, Intel Xeon)."]}